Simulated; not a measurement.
{"formula": "FeCo14Ni", "space_group": "Amm2", "property": "Bader charges", "method": {"name": "r²SCAN, with Bader's analysis of the density", "program": "our DFT code", "known_error": "In our tests on over 100 crystals, our DFT code's and VASP's mean charges of an element differed by 0.01 e in the median, and by about 0.3 e at most, in perchlorates, where our DFT code's match a calculation with all the electrons."}, "notes": ["Sites are numbered by element in the order of the structure's list, and are given only where an element's atoms differ by 0.05 e or more.", "A Bader charge is not an oxidation state: in a salt it's usually smaller, and in an alloy it also counts how the atoms share the space.", "Our own script averages the atoms' charges, and gives any maximum of the density on a bond between two like atoms of a non-metal or metalloid to those atoms.", "Electrons between the atoms, as in an electride, count as an atom's unless the density has a maximum there.", "The remaining notes are on the crystal's structure and ground state.", "r²SCAN puts the magnetic metals Cr, Fe and Co too low in energy beside many of their compounds, so one that has been made can seem unstable, most of all where that element is among its competing phases.", "r²SCAN can give a metal moments that are too large, or that the real one lacks, and can choose the wrong order."], "structure": {"cell": {"a": 8.103, "b": 4.955, "c": 8.589}, "sites": [["Fe", "2a", 0, 0, 0], ["Co", "2b", 0.5, 0, 0.1672], ["Co", "2b", 0.5, 0, 0.6679], ["Co", "4c", 0.2434, 0, 0.3345], ["Co", "4c", 0.2568, 0, 0.8336], ["Co", "4d", 0, 0.2498, 0.2498], ["Co", "4e", 0.5, 0.2495, 0.9173], ["Co", "8f", 0.2521, 0.2452, 0.585], ["Ni", "2a", 0, 0, 0.5013]], "relaxed_in": "r²SCAN", "starting_structure": "a calculated one from the Alexandria database"}, "values": {"mean_charges_e": {"Fe": 0.35, "Co": -0.01, "Ni": -0.25}, "charges_of_unlike_sites_e": {"Co1": 0.01, "Co2": 0.0, "Co3": 0.01, "Co4": -0.04, "Co5": -0.01, "Co6": 0.02, "Co7": -0.02}, "mean_basin_volumes_Å3": {"Fe": 10.4, "Co": 10.8, "Ni": 11.0}}, "ground_state": {"method": "r²SCAN", "program": "our DFT code", "energy_above_hull_meV_per_atom": 39, "magnetic_order": "ferromagnetic"}, "run_times": {"this_property": ["Our DFT code, r²SCAN single point with Bader charges (16 atoms, 1,296 k-points, spin-polarised): 5.9 min on 16 vCPUs (AMD EPYC)."]}}